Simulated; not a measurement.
{"step": "AlH2(CH3O)* → AlH(CH3O)* + H*", "face": "Al₃Ta(110)", "about": "Part of a network of reactions for the thermal atomic layer deposition of Al3Ta on itself. The slab was cut from the crystal at rev-vdW-DF2's lattice (a = 3.846, c = 8.550 Å), and is 8.1 Å thick, with its lowest 57% of atoms held and Al outermost. In rev-vdW-DF2 it had the lowest surface energy of 23 endings of 9 low-index faces that aren't polar, each in its smallest cell, at chemical potentials midway between those of the film's equilibria with its two neighbouring solids. In rev-vdW-DF2's tests of this slab with Cl, CO and an adatom, a finer k-mesh than the energies' moved an energy of adsorption by up to 0.01 eV (0.7%), a wider cell (where the site was the same) by 0.01 eV (0.6%), and more held layers by 0.04 eV (2.3%), where the percentages are of those energies' mean size.", "method": "Plane-wave PAW DFT in our DFT code. rev-vdW-DF2 made the structures and vibrations, from starts that learned potentials proposed, and r²SCAN+rVV10, optB88-vdW and RPBE are single points on those structures. optB88-vdW is close kin to rev-vdW-DF2, so their agreement shows little, and RPBE has no dispersion, so it binds large fragments too weakly. A star marks what is adsorbed. Each fragment is alone in its cell on a clean face, where a film that grows is crowded and rough. Energies are electronic, with no zero-point energy unless they say so. The slab is Al66Ta18, with its lowest 48 atoms held, in a cell of 1.40 nm² by 25 Å, with a dipole correction. Its k-mesh is 2×2 shifted for structures and 3×3 for energies, which are extrapolated from a Gaussian smearing of 0.2 eV. Each energy had a search for lower electronic states. rev-vdW-DF2's also tested for a magnet, and the other methods have spin only where it found one. Wavenumbers are with the slab held still, so by the reduced mass the stretch of a bond to one of its atoms is too low, by up to about half where that atom is much the lighter. Reactants and products are each at their lowest found, and apart, from runs that aren't among those timed here. Free molecules and solids were relaxed in rev-vdW-DF2 too, in cells and meshes of their own, and each method has one cutoff for them and the slab. Atoms count as bonded within 1.22 times the sum of their covalent radii plus 0.1 Å, and hollows of different stacking aren't told apart.", "search": "The learned potential PET-MAD began 18 scans and 40 guesses with the bonds half made, and refined the lowest, which it also tried at 24 other places. Another learned potential climbed from 32 copies of the lowest tops. DFT tried 3 of the lowest paths, and a lower one may exist. Moves between sites and conformers are taken to be faster than the step. One calculator jumped between all these structures, which is the likely cause of any warning on its trajectory's energy.", "known_errors": ["Against 15 barriers of small molecules on Ru, Rh, Ir and NiAl, derived from measurements (three are those of functionals that match molecular beams, one of them RPBE), the mean absolute error was 0.41 eV (46% of the mean size) in rev-vdW-DF2, 0.50 (55%) in r²SCAN+rVV10, 0.35 (39%) in optB88-vdW and 0.16 (18%) in RPBE. On average rev-vdW-DF2 put the 7 from the gas 0.56 eV (77%) too low, the 5 splittings on the surface 0.29 eV (31%) too low and the 3 recombinations 0.28 eV (22%) too high. In rev-vdW-DF2, 29 differences between them of over 0.2 eV (0.87 on average) were 58% off, and 86% had the right sign. So rev-vdW-DF2 missed our pass mark (0.2 eV and 25%, with differences under 50% off and 85% right in sign). RPBE met it. Trends between faces are barely tested. No measured case had a halogen, a precursor or a large ligand, or was on Mo or a silicide.", "In all 26 whole reactions that were checked against tabulated enthalpies (of metal halides, carbonyls and RuO₄), all four methods put the way from the gaseous precursor to the film too far uphill, by a mean 1.6 to 1.9 eV a molecule (47% to 57% of the mean size). Their spread doesn't show this error, and how it's shared among the steps is unknown.", "A random 162 steps were searched again on PET-MAD alone, about three times as hard and from another seed. In rev-vdW-DF2 its top was over 0.1 eV lower (about 14% of a typical barrier) in 24, and that much higher in 11. Only 10 of the lower ones were converged saddles that lead to the products, and those were at most 0.5 eV lower.", "As a test of the program alone, VASP made r²SCAN+rVV10 single points on the same structures for 1099 steps of smaller fragments without spin. Its barriers differed from our DFT code's by a mean 0.004 eV (0.6% of their mean size), and by at most 0.03."], "outcome": "The top is a saddle that was converged on DFT's forces, with a negative curvature along its mode. DFT relaxations from its two sides gave the structures before and after it. Those could stop at 0.05 eV/Å, so either may be a shelf and no true minimum.", "top_above_the_reactants_eV": {"rev-vdW-DF2": 0.48, "r²SCAN+rVV10": 0.53, "optB88-vdW": 0.5, "RPBE": 0.47, "range": "0.06 eV, 12% of their mean size (0.05 eV without RPBE)"}, "top_above_the_free_molecule_eV": {"rev-vdW-DF2": -2.01, "r²SCAN+rVV10": -2.24, "optB88-vdW": -1.96, "RPBE": -1.37, "range": "0.87 eV, 46% of their mean size (0.28 eV without RPBE)", "signs": "agree"}, "reaction_energy_eV": {"rev-vdW-DF2": 0.66, "r²SCAN+rVV10": 0.72, "optB88-vdW": 0.68, "RPBE": 0.65, "range": "0.07 eV, 10% of their mean size (0.06 eV without RPBE)", "signs": "agree"}, "rates": {"about": "By transition-state theory, at kT/h over the highest in free energy of the top and the two sides, with no tunnelling, diffusion or count of equivalent paths. Where two fragments meet, a constant is per site, and is to be multiplied by both coverages. The adsorbate's atoms vibrate harmonically on a rigid slab, with imaginary modes and those under 50 cm⁻¹ raised to that, which understates the entropy of what is loosely bound.", "°C": [200, 300, 400], "forward": {"rev-vdW-DF2_zero_point_change_to_the_top_eV": -0.06, "rev-vdW-DF2_prefactor_over_the_top_at_300_°C_per_s": "1.5e+13", "log10_rate_constant_per_s": {"rev-vdW-DF2": [6.6, 7.9, 8.8], "r²SCAN+rVV10": [6.0, 7.4, 8.4], "optB88-vdW": [6.4, 7.7, 8.7], "RPBE": [6.8, 8.0, 8.9], "range": [0.8, 0.6, 0.5], "range_without_RPBE": [0.6, 0.5, 0.4]}}, "backward": "In every method its free energy only falls, so it's at the theory's ceiling of kT/h, about 1e13 per s.", "from_the_gas": {"about": "Of an ideal gas that is trapped at every collision, and then either leaves or takes this step, on 15 sites a nm².", "collisions_per_site_and_s_at_10_Pa": [10000.0, 9500.0, 8700.0], "log10_chance_per_collision": {"rev-vdW-DF2": [0.0, 0.0, 0.0], "r²SCAN+rVV10": [0.0, 0.0, 0.0], "optB88-vdW": [0.0, 0.0, 0.0], "RPBE": [0.0, 0.0, 0.0], "range": [0.0, 0.0, 0.0], "range_without_RPBE": [0.0, 0.0, 0.0]}}}, "in_rev-vdW-DF2": {"apart": {"AlH2(CH3O)*": "Al to 4 Al and 1 Ta; O to 1 Al; H to 1 Al", "AlH(CH3O)*": "Al to 4 Al and 1 Ta; O to 1 Al", "H*": "H to 2 Al"}, "along_the_path": {"before": {"eV_against_the_top_on_the_structures_mesh": -0.47, "parting_Al1–H7_Å": 1.81, "bonded": "Al to 4 Al and 1 Ta; O to 1 Al; H to 1 Al"}, "top": {"eV_against_the_top_on_the_structures_mesh": 0.0, "parting_Al1–H7_Å": 2.62, "bonded": "Al to 4 Al and 1 Ta; O to 1 Al; H to 1 Al"}, "after": {"eV_against_the_top_on_the_structures_mesh": -0.06, "parting_Al1–H7_Å": 2.83, "bonded": "Al to 4 Al and 1 Ta; O to 1 Al; H to 2 Al"}}, "at_the_top": {"bonds_to_the_slab_Å": {"Al1–Ta(s)": [2.67], "Al1–Al(s)": [2.84, 2.93, 2.97, 3.0], "O6–Al(s)": [1.89], "H7–Al(s)": [1.69]}, "own_bonds_Å": {"C2–H3": 1.1, "C2–H4": 1.1, "C2–H5": 1.1, "Al1–O6": 1.87, "C2–O6": 1.44, "Al1–H8": 1.6}, "bader_charge_e": -0.99, "bader_charges_e": {"Al1": 1.43, "C2": 0.47, "H3": 0.02, "H4": 0.02, "H5": 0.03, "O6": -1.47, "H7": -0.78, "H8": -0.71}, "work_function_eV": {"clean": 4.01, "with_it": 3.89}, "d_band_centre_of_the_bonded_atoms_when_clean_eV": 0.47, "largest_move_of_a_slab_atom_Å": 0.19, "wavenumbers_cm-1": "387i 55 90 99 123 153 196 261 347 433 472 570 627 1003 1133 1155 1419 1430 1440 1448 1820 2928 3000 3023", "structure_Å": "Al1 0.00 0.00 1.42; C2 1.69 -1.84 3.11; H3 2.72 -1.46 3.19; H4 1.70 -2.93 3.18; H5 1.09 -1.42 3.93; O6 1.11 -1.43 1.86; H7 0.33 2.59 1.47; H8 -0.67 0.43 2.81; Ta(s) -0.05 0.08 -1.25; Al(s) -1.37 2.26 0.01; Al(s) 1.40 -2.09 0.11; Al(s) 1.36 2.32 0.16; Al(s) -1.43 -2.07 -0.09"}}, "notes": ["No barrier was sought between the gas and its adsorbed state.", "In rev-vdW-DF2, r²SCAN+rVV10, optB88-vdW, RPBE the top lies below the reactants or the products, so the barrier is only the rise to the higher of those."], "notes_on_the_results": {"doubts": ["The minimum just after the top lies 0.21 eV below the products apart, so the way back from there is that much higher."]}, "run_times": ["a search for a fragment's poses with the learned potential PET-MAD (92 atoms): 946 s on 16 vCPUs (Intel Xeon).", "a search for a step's saddles with the learned potential PET-MAD (92 atoms): 1,026 s on 16 vCPUs (AMD EPYC).", "rev-vdW-DF2 search for a saddle and its ends in our DFT code, with the learned potential PET-MAD choosing the steps, 2 runs (92 atoms): 490 to 603 s each on 16 vCPUs (AMD EPYC, Intel Xeon).", "rev-vdW-DF2 relaxation of a slab in our DFT code (84 atoms): 35 s on 16 vCPUs (AMD EPYC).", "rev-vdW-DF2 single point on a slab in our DFT code, with a search for lower electronic states, 3 runs (84 to 92 atoms): 18 to 240 s each on 16 vCPUs (AMD EPYC).", "r²SCAN+rVV10 single point on a slab in our DFT code, with a search for lower electronic states, 2 runs (84 to 92 atoms): 126 to 174 s each on 16 vCPUs (AMD EPYC).", "optB88-vdW single point on a slab in our DFT code, with a search for lower electronic states, 2 runs (84 to 92 atoms): 29 to 84 s each on 16 vCPUs (AMD EPYC, Intel Xeon).", "RPBE single point on a slab in our DFT code, with a search for lower electronic states, 2 runs (84 to 92 atoms): 28 to 218 s each on 16 vCPUs (AMD EPYC, Intel Xeon).", "searches for saddles and their ends with a learned potential, and not DFT (92 atoms): 28 s on one shared H100.", "rev-vdW-DF2 force constants of an adsorbate by finite differences in our DFT code, 2 runs (92 atoms): 318 to 952 s each on 16 vCPUs (AMD EPYC, Intel Xeon)."]}